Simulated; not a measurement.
{"formula": "KBr", "space_group": "Pm-3m", "property": "spin–orbit splittings at the band edges", "method": {"name": "r²SCAN with spin–orbit coupling", "program": "dft", "known_error": "In our tests on 11 semiconductors with no atom heavier than tellurium, r²SCAN's split-off energies were typically 5% under the measured ones (in Carrier and Wei, arXiv:cond-mat/0403409), while its gaps are usually too narrow, and its spin splittings have had only one test against measurement (Sakano et al., arXiv:1205.3005)."}, "notes": ["The bands, and so the gap, were made self-consistent with spin–orbit coupling, with no atom moved.", "The crystal has an inversion, which with time reversal keeps every level twofold, so no band's spins are split.", "The remaining notes are on the crystal's structure and ground state.", "A real form can lie above another if it is made at high pressure or temperature. DFT can also misrank two forms, as r²SCAN puts rutile above anatase, and hcp Co above bcc.", "The gap of a halide in r²SCAN+rVV10 is typically 25 to 35% too narrow, by our tests."], "values": {"r²SCAN_gap_without_the_coupling_eV": 4.9, "r²SCAN_gap_with_the_coupling_eV": 4.88, "valence_top_at": "M", "conduction_bottom_at": "Γ", "valence_spin_splitting_meV": 0, "valence_spin_splitting_coefficient_α_eV_Å": 0, "conduction_spin_splitting_meV": 0, "conduction_spin_splitting_coefficient_α_eV_Å": 0}, "measured": ["Measured on KBr (NaCl structure, Fm-3m): band gap 7.5 eV (approximate value).", "Measured on KBr (phase not stated): band gap 7.4 eV (from Wannier series limit, n=1 and 2 lines, optical exciton series).", "Measured on KBr (Fm-3m): optical gap 6.7 eV (lowest absorption peak)."], "structure": {"cell": {"a": 3.931}, "sites": [["K", "1a", 0, 0, 0], ["Br", "1b", 0.5, 0.5, 0.5]], "relaxed_in": "r²SCAN+rVV10", "starting_structure": "a calculated one from the Materials Project"}, "ground_state": {"method": "r²SCAN+rVV10", "program": "dft", "energy_above_hull_meV_per_atom": 33, "magnetic_order": "none"}, "notes_on_the_results": {"notes": ["Without the coupling, neither edge is a threefold level that lies clear of the other bands, so no split-off energy is given.", "The remaining notes are on the crystal's structure and ground state.", "The crystal lies 33 meV per atom above another structure of this formula, a measured one (COD 9008650) in space group Fm-3m."]}, "run_times": {"this_property": ["r²SCAN single point, 2 runs (2 atoms): 4 s (128 k-points) and 4 s (686 k-points) on 4 vCPUs (AMD EPYC).", "r²SCAN single point with band energies, 2 runs (2 atoms, 128 k-points): 4 s (bands at 45 k-points) and 4 s (bands at 6 k-points) on 4 vCPUs (AMD EPYC).", "r²SCAN+SOC single point with band energies (2 atoms, 128 k-points, with a search for the band edges over many further k-points): 6 s on 4 vCPUs (AMD EPYC).", "Together these used 88 vCPU-seconds."]}}